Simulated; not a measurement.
{"material": "amorphous SiO₂/largely crystalline HfO₂ with an oxide layer of 50% In and 50% Sr", "family": "dipole layers between amorphous silica and largely crystalline hafnia", "design": {"dopant": "Sr", "codopant": "In", "share": 50}, "added_cations_1e14_per_cm2": {"In": 3.63, "Sr": 3.63}, "method": "Learned potentials made this structure. NEP89 quenched the two films, and PET-MAD relaxed them, and then, with every mass set to 25 u, melted the middle of the stack at 5000 K, held it at 3200 K for 4.5 ps, cooled it to 1400 K in 9 ps and then to 100 K, and relaxed it. r²SCAN at 500 eV (PAW, Γ point, dipole correction) then relaxed it for up to 12 steps, towards 0.12 eV/Å. Atoms tagged 0 stayed where the potentials put them, and those tagged 2 moved as one body. The undoped stacks' and crystalline oxides' values were calculated beforehand in the DFT code, with the same PAW files. A threshold shift is the vacuum step of a blank, which is the same stack with a layer of HfO₂, less this stack's.", "check_against_measurements": "This method missed its check: for six elements, differences between mean shifts were 0.32 V off, where 0.25 was allowed and predicting no change gives 0.44. That supports a large change's direction, and not its size. The other quantities are unchecked. No measured shift was compared for In. Measured with Sr alone, in other stacks: the most negative of five caps of unknown dose (Kirsch et al., Applied Physics Letters, 2008), whose shifts were 0.25 to 0.6 V in size (Sivasubramani et al., VLSI Symposium 2007).", "limits": "There is no silicon channel, gate metal or fixed charge, and the layer was put at the interface by hand. The potentials have no explicit long-range electrostatics. PET-MAD's energies favour large dipoles more than r²SCAN's do, so it probably exaggerates differences between layers. The slab's free faces can set its gap. The melt's height is fixed by an assumed volume for each oxide, which the added thickness mostly repeats.", "note": "This is one small glass. Its step scatters from glass to glass by 0.6 to 1.2 V, depending on the layer, so only the mean of many is a prediction. A state's shares are as the DFT code divides it among the atoms, and another division would give other shares.", "zero_of_the_shifts": "The blank only adds HfO₂ to HfO₂, which should shift nothing, yet its vacuum step lies 0.26 ± 0.05 V from that of the stack with no layer, for an unknown cause. So the zero of these shifts is unsure by about that much, and those from the blank were mostly more negative than the measured ones.", "threshold_shift_of_all_cells_V": {"mean": -0.814, "standard_error": 0.07, "cells": 127, "mean_from_the_stack_with_no_layer": -0.549}, "r2SCAN": {"vacuum_step_hafnia_less_silica_eV": -0.864, "slab_gap_eV": 2.814, "highest_filled_state_shares": {"Si": 0.0, "O": 0.95, "Hf": 0.05, "In": 0.0, "Sr": 0.0}, "lowest_empty_state_shares": {"Si": 0.01, "O": 0.48, "Hf": 0.08, "In": 0.43, "Sr": 0.0}, "threshold_shift_V": -0.384, "largest_force_left_eV_per_angstrom": 0.082, "dopants": {"In": {"effective_coordination_number": 4.26, "oxygen_bond_angstrom": 2.093, "share_of_its_oxygens_on_Si": 0.53, "share_of_its_oxygens_on_Hf": 0.47}, "Sr": {"effective_coordination_number": 5.69, "oxygen_bond_angstrom": 2.582, "share_of_its_oxygens_on_Si": 0.75, "share_of_its_oxygens_on_Hf": 0.5}}, "Si_O_Si_bridges": 38, "oxygens_on_one_Si": 20, "O_O_bonds": 0}, "structure_from_the_learned_potentials": {"cell_angstrom": [10.5, 10.5, 29.0], "elements": "Si O O O O O O Si O Si O O Si O Si Si O O O O O O O Si O Si Si Si O Si O O Si O Si O O O Si Si O O O O O O Si Si O O O O O O Si Si O O O O O Si Si O O O O Si O Si O Si Hf O O Hf O O Hf Hf Hf O O Hf O O Hf O O O O O O Hf Hf O O Hf O O O O O O O O Hf O O Hf O O Hf Hf O O Hf O O O O O O Hf O Hf O O O Hf O O O Hf Hf Hf Hf O O O O O Hf Hf In O O Sr Sr Sr In O Sr In O O In O O O O O", "tags": "111010101010111010011001010101100011111010010110000111001101001101000001211112221112221121212212111211121112221221221211222121111212212121212222111111111111111111", "positions_angstrom": [[10.236, 2.901, 10.639], [2.506, 2.519, 12.303], [3.962, 5.799, 16.045], [4.388, 4.452, 6.18], [2.828, 7.872, 11.593], [7.135, 4.186, 6.112], [3.327, 1.915, 9.776], [8.097, 5.47, 6.488], [9.859, 1.496, 11.274], [2.338, 1.19, 5.924], [6.237, 1.046, 9.918], [5.652, 2.505, 7.557], [5.716, 6.25, 9.214], [7.241, 6.203, 9.994], [0.039, 4.212, 13.379], [0.326, 8.301, 8.549], [8.198, 8.026, 12.048], [5.387, 7.601, 8.157], [7.51, 8.94, 7.091], [6.441, 9.769, 11.83], [4.772, 6.066, 10.473], [2.685, 3.723, 7.892], [7.8, 0.941, 7.681], [0.081, 3.06, 16.079], [9.202, 10.196, 5.535], [5.4, 0.049, 10.907], [0.176, 9.542, 5.867], [4.862, 5.349, 14.729], [9.549, 5.746, 5.787], [3.05, 1.424, 11.333], [9.084, 4.94, 13.608], [5.148, 8.707, 5.895], [6.307, 1.23, 8.329], [0.181, 9.492, 7.481], [2.724, 9.085, 10.544], [8.94, 3.807, 10.089], [9.562, 8.426, 9.551], [1.246, 0.213, 14.283], [8.636, 5.36, 9.665], [5.132, 10.328, 6.152], [0.097, 2.901, 14.417], [1.743, 5.409, 5.952], [5.978, 4.854, 8.394], [0.306, 3.901, 11.816], [0.517, 6.892, 7.759], [2.14, 0.017, 11.237], [5.699, 1.601, 17.641], [0.481, 6.482, 6.185], [0.49, 7.967, 5.399], [2.345, 2.781, 5.466], [3.814, 0.568, 5.606], [4.284, 9.562, 10.206], [1.754, 8.622, 9.329], [9.632, 6.229, 10.675], [2.765, 4.144, 6.322], [6.256, 7.944, 6.827], [6.708, 8.67, 14.205], [8.623, 10.339, 13.475], [8.501, 5.274, 8.063], [4.526, 0.995, 11.9], [6.557, 0.323, 5.489], [7.849, 10.387, 6.42], [7.527, 9.292, 12.952], [0.179, 8.603, 11.917], [1.267, 0.123, 5.294], [0.887, 2.749, 9.468], [5.297, 0.058, 7.777], [2.272, 2.344, 8.637], [1.971, 1.234, 7.508], [5.749, 4.013, 7.003], [7.004, 6.656, 6.208], [9.557, 7.842, 11.096], [9.917, 2.159, 23.27], [6.007, 5.829, 18.282], [9.97, 0.782, 19.561], [7.969, 5.869, 19.084], [2.033, 0.391, 19.872], [3.519, 3.908, 23.697], [2.076, 7.407, 22.175], [4.667, 5.656, 23.263], [1.398, 5.711, 19.502], [7.4, 0.328, 20.112], [6.848, 9.214, 17.295], [9.915, 5.659, 23.279], [5.917, 5.657, 21.678], [5.959, 0.406, 23.644], [0.894, 2.167, 19.07], [1.868, 3.743, 19.968], [8.767, 7.41, 23.706], [4.546, 6.468, 13.545], [8.77, 0.415, 23.705], [4.665, 8.366, 19.202], [8.768, 3.907, 23.7], [4.666, 9.154, 23.269], [3.319, 9.921, 18.474], [0.666, 9.152, 21.694], [9.304, 8.705, 18.739], [8.313, 2.086, 19.558], [9.076, 3.706, 16.317], [0.71, 3.91, 23.643], [1.649, 6.522, 17.566], [5.144, 0.367, 18.622], [9.819, 3.302, 19.171], [3.194, 9.155, 21.881], [1.385, 9.088, 18.002], [7.337, 7.45, 20.036], [1.787, 5.816, 15.614], [8.446, 2.16, 21.881], [0.71, 0.409, 23.644], [7.332, 7.409, 22.172], [2.787, 0.538, 16.941], [3.519, 7.407, 23.696], [9.918, 9.158, 23.281], [4.295, 6.817, 17.89], [8.445, 9.161, 21.894], [3.191, 5.657, 21.88], [0.342, 9.418, 19.681], [0.673, 2.158, 21.688], [4.886, 2.913, 18.1], [7.297, 3.979, 19.946], [0.665, 5.662, 21.692], [3.198, 2.156, 21.887], [5.96, 3.914, 23.644], [6.54, 9.214, 19.243], [3.519, 0.405, 23.7], [8.447, 5.362, 15.525], [3.794, 8.58, 16.864], [7.327, 1.794, 17.871], [1.708, 7.569, 20.126], [7.333, 0.41, 22.177], [9.98, 6.067, 19.035], [8.444, 5.66, 21.891], [5.959, 7.403, 23.64], [10.204, 7.529, 17.324], [7.33, 3.91, 22.172], [1.774, 9.579, 15.794], [4.666, 2.157, 23.276], [3.505, 5.536, 19.154], [5.92, 2.163, 21.693], [1.376, 3.955, 16.458], [0.709, 7.409, 23.653], [5.92, 9.153, 21.687], [2.081, 3.907, 22.171], [2.082, 0.406, 22.173], [0.078, 0.09, 12.594], [4.334, 4.002, 14.091], [0.183, 1.745, 17.024], [3.36, 1.88, 14.65], [3.002, 4.948, 11.869], [8.635, 0.225, 16.09], [3.443, 8.215, 13.454], [3.82, 9.883, 14.504], [6.673, 6.124, 12.369], [5.146, 4.31, 19.557], [10.283, 6.238, 15.69], [10.299, 9.033, 16.028], [5.454, 9.529, 15.747], [2.042, 7.724, 14.918], [6.486, 5.42, 14.947], [1.35, 5.114, 13.757], [5.567, 1.144, 16.083], [8.285, 6.544, 17.191]]}, "structure_after_r2SCAN": {"cell_angstrom": [10.5, 10.5, 29.0], "elements": "Si O O O O O O Si O Si O O Si O Si Si O O O O O O O Si O Si Si Si O Si O O Si O Si O O O Si Si O O O O O O Si Si O O O O O O Si Si O O O O O Si Si O O O O Si O Si O Si Hf O O Hf O O Hf Hf Hf O O Hf O O Hf O O O O O O Hf Hf O O Hf O O O O O O O O Hf O O Hf O O Hf Hf O O Hf O O O O O O Hf O Hf O O O Hf O O O Hf Hf Hf Hf O O O O O Hf Hf In O O Sr Sr Sr In O Sr In O O In O O O O O", "tags": "111010101010111010011001010101100011111010010110000111001101001101000001211112221112221121212212111211121112221221221211222121111212212121212222111111111111111111", "positions_angstrom": [[10.174, 2.846, 10.559], [2.428, 2.488, 12.261], [3.806, 5.878, 15.929], [4.388, 4.452, 6.18], [2.801, 7.845, 11.482], [7.135, 4.186, 6.112], [3.325, 1.921, 9.769], [8.097, 5.47, 6.488], [9.788, 1.418, 11.133], [2.338, 1.19, 5.924], [6.223, 1.076, 9.915], [5.652, 2.505, 7.557], [5.707, 6.251, 9.202], [7.229, 6.213, 9.974], [-0.104, 4.202, 13.288], [0.326, 8.301, 8.549], [8.162, 7.993, 12.01], [5.387, 7.601, 8.157], [7.51, 8.94, 7.091], [6.414, 9.73, 11.735], [4.755, 6.042, 10.448], [2.685, 3.723, 7.892], [7.8, 0.941, 7.681], [-0.056, 3.118, 15.999], [9.202, 10.196, 5.535], [5.373, 0.057, 10.868], [0.176, 9.542, 5.867], [4.713, 5.378, 14.639], [9.549, 5.746, 5.787], [3.021, 1.405, 11.313], [8.932, 4.917, 13.491], [5.148, 8.707, 5.895], [6.307, 1.23, 8.329], [0.181, 9.492, 7.481], [2.72, 9.092, 10.482], [8.885, 3.769, 10.028], [9.564, 8.407, 9.55], [1.124, 0.299, 14.196], [8.611, 5.339, 9.66], [5.132, 10.328, 6.152], [-0.04, 2.914, 14.346], [1.743, 5.409, 5.952], [5.978, 4.854, 8.394], [0.212, 3.819, 11.76], [0.517, 6.892, 7.759], [2.118, 0.002, 11.186], [5.552, 1.7, 17.426], [0.481, 6.482, 6.185], [0.49, 7.967, 5.399], [2.345, 2.781, 5.466], [3.814, 0.568, 5.606], [4.268, 9.581, 10.146], [1.765, 8.631, 9.267], [9.616, 6.196, 10.663], [2.765, 4.144, 6.322], [6.256, 7.944, 6.827], [6.599, 8.641, 14.106], [8.536, 10.33, 13.401], [8.501, 5.274, 8.063], [4.5, 0.988, 11.871], [6.557, 0.323, 5.489], [7.849, 10.387, 6.42], [7.465, 9.257, 12.886], [0.155, 8.562, 11.921], [1.267, 0.123, 5.294], [0.868, 2.738, 9.429], [5.297, 0.058, 7.777], [2.272, 2.344, 8.637], [1.971, 1.234, 7.508], [5.749, 4.013, 7.003], [7.004, 6.656, 6.208], [9.537, 7.806, 11.088], [9.692, 2.297, 23.105], [5.832, 5.945, 18.131], [9.762, 0.896, 19.453], [7.773, 5.968, 18.962], [1.847, 0.52, 19.712], [3.294, 4.046, 23.532], [1.852, 7.545, 22.01], [4.443, 5.794, 23.098], [1.198, 5.842, 19.342], [7.183, 0.462, 19.952], [6.688, 9.296, 17.139], [9.69, 5.796, 23.114], [5.692, 5.795, 21.513], [5.734, 0.544, 23.479], [0.689, 2.291, 19.004], [1.682, 3.878, 19.826], [8.542, 7.548, 23.54], [4.445, 6.483, 13.436], [8.546, 0.553, 23.54], [4.5, 8.493, 19.041], [8.543, 4.045, 23.535], [4.441, 9.292, 23.104], [3.157, 10.041, 18.322], [0.442, 9.29, 21.528], [9.12, 8.868, 18.527], [8.118, 2.201, 19.409], [8.944, 3.771, 16.224], [0.485, 4.048, 23.478], [1.417, 6.624, 17.407], [4.982, 0.492, 18.428], [9.618, 3.439, 19.048], [2.97, 9.293, 21.716], [1.229, 9.214, 17.842], [7.163, 7.581, 19.869], [1.619, 5.882, 15.481], [8.221, 2.298, 21.716], [0.486, 0.547, 23.478], [7.107, 7.547, 22.006], [2.664, 0.613, 16.761], [3.294, 7.545, 23.531], [9.693, 9.296, 23.115], [4.138, 6.931, 17.753], [8.22, 9.299, 21.729], [2.966, 5.795, 21.715], [0.161, 9.536, 19.5], [0.449, 2.296, 21.523], [4.724, 3.025, 17.819], [7.066, 4.079, 19.787], [0.44, 5.8, 21.526], [2.973, 2.294, 21.722], [5.735, 4.052, 23.478], [6.372, 9.336, 19.081], [3.295, 0.543, 23.534], [8.301, 5.392, 15.402], [3.618, 8.673, 16.712], [7.168, 1.905, 17.702], [1.506, 7.704, 19.951], [7.108, 0.548, 22.012], [9.775, 6.217, 18.924], [8.219, 5.798, 21.725], [5.734, 7.541, 23.474], [9.993, 7.594, 17.162], [7.105, 4.048, 22.006], [1.648, 9.611, 15.66], [4.441, 2.295, 23.111], [3.311, 5.656, 18.989], [5.695, 2.301, 21.528], [1.225, 4.035, 16.364], [0.484, 7.547, 23.488], [5.695, 9.291, 21.521], [1.856, 4.044, 22.006], [1.857, 0.544, 22.007], [-0.01, 0.074, 12.512], [4.153, 4.044, 14.004], [0.037, 1.815, 16.955], [3.2, 1.934, 14.608], [2.928, 4.924, 11.811], [8.528, 0.285, 15.986], [3.355, 8.223, 13.349], [3.689, 9.92, 14.353], [6.592, 6.108, 12.323], [4.93, 4.371, 19.326], [10.111, 6.306, 15.519], [10.166, 9.073, 15.854], [5.316, 9.592, 15.59], [1.902, 7.763, 14.757], [6.334, 5.414, 14.855], [1.192, 5.13, 13.647], [5.454, 1.206, 15.882], [8.114, 6.588, 17.05]]}, "run_times": ["melt and quench of 2 cells with the learned potential PET-MAD, 64 runs (162 atoms): 3,182 to 5,678 s each on 4 vCPUs (AMD EPYC, Intel Xeon).", "r²SCAN relaxation, 128 runs (162 atoms): 132 to 921 s each on 16 vCPUs (AMD EPYC, Intel Xeon).", "HSE06 single point, 4 runs (162 atoms): 503 to 770 s each on 16 vCPUs (AMD EPYC)."]}